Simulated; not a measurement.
{"material": "amorphous Ge₂₃Sb₂₂In₆Se₄₉", "nominal_atomic_percent": {"Ge": 23.0, "In": 6.0, "Sb": 22.0, "Se": 49.0}, "how_its_cells_were_made": "A learned potential (a NEP) cooled 6 melts of about 100 atoms (starting temperature 1200 K) at 0.7 K/ps, under 0.3 GPa, and another, PET-MAD, annealed them. VASP, in r²SCAN+rVV10 without spin, then relaxed each glass's atoms and volume at 0 K. The melts were cooled under a load, which was chosen to bring six trial glasses near their measured densities. So fast a quench leaves more disorder than a real glass has, and the composition may really crystallise or unmix.", "cell": "Number 6 of 6. One cell's values scatter about the glass's.", "atoms_in_the_cell": {"Ge": 23, "In": 6, "Sb": 22, "Se": 49}, "structure": {"method": "A learned potential's quench, last relaxed in r²SCAN+rVV10 by our DFT code.", "cubic_cell_side_angstrom": 14.195, "positions_angstrom": {"Ge": [[5.24, 9.93, 6.29], [12.13, 1.75, 6.15], [8.28, 4.58, 10.33], [14.09, 4.33, 7.17], [4.62, 12.39, 10.04], [10.46, 5.16, 3.92], [6.63, 1.2, 11.84], [1.18, 10.28, 11.42], [0.29, 5.25, 1.74], [10.09, 13.43, 7.23], [0.04, 1.63, 0.62], [3.26, 10.39, 12.89], [6.89, 7.23, 4.79], [13.23, 2.49, 3.96], [2.05, 7.81, 0.17], [11.93, 0.13, 9.77], [5.65, 8.06, 1.42], [0.23, 7.4, 9.07], [6.92, 13.25, 6.39], [1.72, 14.12, 12.43], [3.03, 5.18, 7.75], [6.49, 4.57, 2.57], [9.16, 1.58, 12.13]], "In": [[2.48, 11.95, 4.86], [5.84, 1.23, 3.64], [10.91, 6.92, 7.82], [11.82, 10.11, 9.85], [4.22, 8.7, 9.69], [8.41, 3.09, 6.8]], "Sb": [[13.71, 10.03, 0.65], [6.83, 13.19, 14.06], [6.26, 1.3, 7.81], [0.41, 10.66, 3.29], [12.54, 12.54, 3.76], [5.21, 4.52, 6.24], [11.7, 12.09, 1.01], [6.47, 3.36, 0.17], [0.56, 4.32, 11.84], [5.79, 11.7, 2.39], [10.13, 7.43, 12.05], [1.98, 3.19, 1.56], [11.28, 14.06, 12.38], [12.78, 8.69, 4.41], [7.83, 11.1, 12.09], [8.43, 8.99, 13.88], [9.24, 2.42, 0.45], [1.16, 13.26, 8.51], [4.77, 5.08, 12.24], [11.76, 8.17, 1.72], [4.04, 5.03, 3.65], [9.75, 10.18, 1.94]], "Se": [[4.55, 7.54, 3.76], [13.95, 1.21, 9.18], [10.13, 7.22, 5.29], [7.02, 9.72, 4.7], [7.41, 13.28, 3.96], [6.29, 3.26, 10.26], [12.07, 12.4, 8.26], [6.84, 13.65, 10.11], [7.83, 6.2, 12.03], [13.59, 5.73, 13.77], [1.81, 3.31, 8.44], [4.17, 6.21, 0.51], [4.85, 12.21, 6.86], [12.68, 5.43, 9.09], [12.26, 1.63, 1.94], [8.94, 14.14, 1.16], [9.66, 8.59, 9.71], [3.41, 6.2, 9.94], [7.82, 3.04, 3.88], [8.48, 11.75, 7.37], [6.12, 8.59, 7.99], [13.55, 2.1, 12.55], [3.17, 9.95, 1.01], [3.92, 12.66, 12.63], [9.93, 1.09, 8.71], [1.4, 2.21, 3.88], [3.81, 13.26, 2.98], [10.46, 11.6, 11.96], [3.33, 0.21, 9.4], [0.91, 13.65, 0.59], [13.42, 8.83, 11.58], [2.88, 3.3, 12.53], [5.07, 9.06, 12.11], [10.83, 3.87, 6.09], [0.1, 12.36, 11.54], [1.22, 13.9, 6.0], [11.16, 10.66, 4.98], [12.94, 8.9, 7.72], [13.12, 4.96, 3.76], [1.32, 6.43, 6.64], [2.06, 10.04, 9.2], [8.41, 5.52, 8.17], [5.03, 1.5, 1.17], [7.72, 6.62, 2.39], [2.97, 9.57, 5.85], [10.24, 3.43, 10.98], [10.27, 0.28, 5.14], [4.41, 1.98, 5.76], [1.26, 7.29, 2.45]]}}, "density": {"method": "The volume that VASP's r²SCAN+rVV10 gave after the learned potential's quench.", "known_error": "It was about 4% under the measured density in 32 chalcogenide glasses and films.", "g_per_cm3": 5.17}, "thermal_conductivity": {"method": "Calculated by the harmonic theory of Allen and Feldman, in r²SCAN+rVV10 without spin, by our plane-wave PAW DFT code. That relaxed the cell's atoms again at its volume, to 0.003 eV/Å, and found its force constants by perturbation theory, at 300 eV and Γ. They were interpolated to 4×4×4 wavevectors, with the long-ranged forces of the Born charges. A mode's diffusivity sums its couplings to the others by the heat flux, and we gave that sum's delta function a Gaussian's standard deviation of 0.37 meV, which is four spacings of the lower half of the modes. The modes have Bose–Einstein statistics, and the structure is frozen at every temperature. Anharmonicity, the long free paths of sound waves, any electrons' heat and a film's interfaces are left out.", "known_error": "It usually reads low, and it failed its check on changes. For about 35 chalcogenide glasses and films at room temperature, it gave a median of about 0.75 of the measured value, and 0.6 to 1.15 for eight in ten. Most bulk selenides read about 0.7, as did Ge₂Sb₂Te₅, the best-measured film, while one laboratory's films and two Te-rich glasses mostly read high. It followed the changes among bulk Ge–Ga–Se glasses, but among like tellurides it did worse than assuming none. Other temperatures are unchecked, and many such glasses soften or crystallise below 600 K.", "at_300_k_w_per_m_k": 0.168, "along_x_y_and_z_at_300_k_w_per_m_k": [0.154, 0.172, 0.178], "by_temperature_w_per_m_k": {"100 K": 0.153, "150 K": 0.162, "200 K": 0.165, "250 K": 0.167, "300 K": 0.168, "400 K": 0.169, "500 K": 0.169, "600 K": 0.17}}, "dielectric_response": {"method": "Perturbation theory in r²SCAN+rVV10 by our DFT code, on one shifted k-point, with the ions' part from the harmonic modes at Γ. One soft mode can dominate that part in a cell.", "known_error": "These weren't checked against measurements, and defect levels in a quenched cell's gap can inflate them. In 99 chalcogenide cells the electronic constant was a median 6% above that of a method in VASP, and the static one 9%. In this cell, the program warned that the k-points may be too few for this response.", "electronic_dielectric_constant": 12.5, "static_dielectric_constant": 26.7, "mean_born_charges_e": {"Ge": 2.26, "In": 3.4, "Sb": 1.43, "Se": -2.12}}, "run_times": ["r²SCAN+rVV10 relaxation, perturbation theory with a field and Allen–Feldman sums in our DFT code (100 atoms): 993 s on 16 vCPUs (AMD EPYC)."]}